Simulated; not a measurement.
{"series": "MoCl*, on the clean faces of conductors", "what_changes": "the face", "about": "These values are gathered from the members' own records, and the series may have further members that aren't given here. A pair of members is compared in the methods that have both. The methods disagree on it if two put it in opposite orders, each by more than any stated margin, and it's otherwise too close to tell if one is within that margin. Signs are counted likewise. A percentage is null where the mean size is within the margin. Agreement between methods doesn't show that they're right.", "quantities": [{"quantity": "the energy of Mo(solid) + HCl(g) → MoCl* + 0.5 H2(g), in eV", "methods_and_checks": ["Plane-wave PAW DFT. rev-vdW-DF2 made the structures and vibrations, from starts that learned potentials proposed, and r²SCAN+rVV10, optB88-vdW and RPBE are single points on those structures. optB88-vdW is close kin to rev-vdW-DF2, so their agreement shows little, and RPBE has no dispersion, so it binds large fragments too weakly. A star marks what is adsorbed. Each fragment is alone in its cell on a clean face, where a film that grows is crowded and rough. Energies are electronic, with no zero-point energy unless they say so. Against 9 binding energies of H, O and small molecules on Ru, Rh and Ir, derived from measurements, the mean absolute error was 0.33 eV (29% of the mean size) in rev-vdW-DF2, 0.49 (43%) in r²SCAN+rVV10, 0.33 (29%) in optB88-vdW and 0.29 (25%) in RPBE. In rev-vdW-DF2, all of them were too strong. RPBE's error is mostly that of NH₃ and two alkanes, which it binds too weakly or not at all. In rev-vdW-DF2, 7 differences between them of over 0.2 eV (0.61 on average) were 25% off, and 100% had the right sign. So rev-vdW-DF2 missed our pass mark (0.2 eV and 25%, with differences under 50% off and 85% right in sign). Trends between faces are barely tested. No measured case had a halogen, a precursor or a large ligand, or was on Mo or a compound. In all 26 whole reactions that were checked against tabulated enthalpies (of metal halides, carbonyls and RuO₄), all four methods put the way from the gaseous precursor to the film too far uphill, by a mean 1.6 to 1.9 eV a molecule (47% to 57% of the mean size). Their spread doesn't show this error, and how it's shared among the steps is unknown."], "members": [{"member": "Mo(110)", "rev-vdW-DF2": -0.73, "r²SCAN+rVV10": -0.8, "optB88-vdW": -0.87, "RPBE": -0.45}, {"member": "Mo(111)", "rev-vdW-DF2": -2.07, "r²SCAN+rVV10": -2.24, "optB88-vdW": -2.13, "RPBE": -1.78}, {"member": "Mo(321)", "note": "In DFT 1 of its 5 starts didn't stay whole, and the lowest of those became Mo* + Cl*, so this minimum may be a high and short-lived one, whose energy is no guide to how strongly the face binds it.", "rev-vdW-DF2": -1.83, "r²SCAN+rVV10": -2.0, "optB88-vdW": -1.88, "RPBE": -1.44}, {"member": "Mo₃Si(110)", "rev-vdW-DF2": -0.79, "r²SCAN+rVV10": -0.81, "optB88-vdW": -0.86, "RPBE": -0.65}, {"member": "Mo₅Si₃(110)", "rev-vdW-DF2": -0.59, "r²SCAN+rVV10": -0.71, "optB88-vdW": -0.68, "RPBE": -0.54}, {"member": "hexagonal MoSi₂(10-11)", "rev-vdW-DF2": -1.01, "r²SCAN+rVV10": -1.22, "optB88-vdW": -1.11, "RPBE": -0.91}, {"member": "tetragonal MoSi₂(110)", "rev-vdW-DF2": -0.24, "r²SCAN+rVV10": -0.25, "optB88-vdW": -0.4, "RPBE": -0.15}, {"member": "tetragonal MoSi₂(112)", "rev-vdW-DF2": -1.42, "r²SCAN+rVV10": -1.59, "optB88-vdW": -1.48, "RPBE": -1.39}, {"member": "β-Mo₂N(001)", "rev-vdW-DF2": -0.35, "r²SCAN+rVV10": -0.4, "optB88-vdW": -0.48, "RPBE": -0.08}], "agreement": {"margin": 0.05, "all methods but RPBE": {"on_each_member's_sign": {"agree": 9, "disagree": 0}, "on_each_pair's_order": {"agree": 35, "disagree": 0, "too_close_to_tell": 1}}, "all methods": {"on_each_member's_sign": {"agree": 9, "disagree": 0}, "on_each_pair's_order": {"agree": 32, "disagree": 2, "too_close_to_tell": 2}}, "r²SCAN+rVV10 against rev-vdW-DF2": {"on_each_member's_sign": {"agree": 9, "disagree": 0}, "on_each_pair's_order": {"agree": 35, "disagree": 0, "too_close_to_tell": 1}, "mean_difference": -0.11, "mean_absolute_difference_as_percent_of_the_mean_size": 11.0, "mean_absolute_difference_in_changes_between_members_as_percent_of_their_mean_size": 11.6}, "optB88-vdW against rev-vdW-DF2": {"on_each_member's_sign": {"agree": 9, "disagree": 0}, "on_each_pair's_order": {"agree": 35, "disagree": 0, "too_close_to_tell": 1}, "mean_difference": -0.0956, "mean_absolute_difference_as_percent_of_the_mean_size": 9.5, "mean_absolute_difference_in_changes_between_members_as_percent_of_their_mean_size": 6.2}, "RPBE against rev-vdW-DF2": {"on_each_member's_sign": {"agree": 9, "disagree": 0}, "on_each_pair's_order": {"agree": 33, "disagree": 2, "too_close_to_tell": 1}, "mean_difference": 0.182, "mean_absolute_difference_as_percent_of_the_mean_size": 18.2, "mean_absolute_difference_in_changes_between_members_as_percent_of_their_mean_size": 19.8}}}]}